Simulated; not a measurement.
{"formula": "YRh4In", "space_group": "F-43m", "property": "band gap", "method": {"name": "HSE06, without phonons or spin–orbit coupling", "program": "dft", "known_error": "In our tests HSE06 closed several narrow gaps, of up to 0.3 eV, and an optical one of 0.75 eV. A zero can also be false where the real crystal has a lower symmetry."}, "values": {"band_gap_eV": 0.0, "band_gap_with_spin_orbit_eV": null}, "structure": {"cell": {"a": 7.41}, "sites": [["Y", "4a", 0, 0, 0], ["Rh", "16e", 0.6242, 0.6242, 0.6242], ["In", "4c", 0.25, 0.25, 0.25]], "relaxed_in": "r²SCAN", "starting_structure": "a calculated one from the Alexandria database"}, "ground_state": {"method": "r²SCAN", "program": "dft", "energy_above_hull_meV_per_atom": 51, "band_gap_eV": 0.0, "magnetic_order": "none"}, "notes_on_the_results": {"notes": ["HSE06 with spin–orbit coupling wasn't run, since so plain a metal would have no gap with it either."]}, "run_times": {"this_property": ["HSE06 single point with band energies (6 atoms, 5×5×5 k-mesh, bands at 6 k-points): 20 s on 16 vCPUs (AMD EPYC)."]}}